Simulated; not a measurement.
{"molecule": "Os(OH)3", "what": "How trihydroxoosmium ionises, takes up an electron and breaks into ions, in the gas", "formula": "H3O3Os", "ligands": {"OH": "hydroxo"}, "about": "Each species is calculated as one molecule in vacuum, in its lowest form found. Molecules are chosen to fill series, and some have never been made.", "series": ["The ions of M(OH)3, in the gas", "The ions of OsX3, in the gas", "The ions of Os(OH)ₙ, in the gas", "Ions by the loss of OH from M(OH)3, in the gas", "Ions by the loss of X from OsX3, in the gas", "Ions by the loss of OH from Os(OH)ₙ, in the gas"], "method": {"program": "PySCF 2.15.1, with density fitting. Our own code converges most of its orbitals, by direct minimisation, moves the atoms, and does some of its sums in a faster order.", "structures": "Relaxed in ωB97X-D3(BJ) and def2-TZVP (def2-SVP on C and H past 12 atoms), with core potentials beyond Kr, and with diffuse s and p functions for an anion. Differences of its forces gave the harmonic vibrations. Hirshfeld's charges and spins rest on spherical, spin-restricted Hartree–Fock atoms in their ground configurations, with fractional fillings.", "search": "A neutral's shapes, conformers and spins were searched with the learned potential OrbMol-v2, and then with DFT. Each ion was relaxed in its likely spins, first in def2-SVP, from the neutral's structure, from forms that the potential proposed and, with up to 8 atoms, from stretched and bent ones. It's the lowest form that any start reached, even if its bonds changed. Other isomers weren't searched for, and may lie lower.", "energies": "Differences of single points on those structures, with all electrons and scalar relativity (X2C), in x2c-TZVPPall with diffuse s, p and d functions (on H, x2c-TZVPall with a diffuse s). Each electronic state is the lowest found in ωB97X-D3(BJ), and the other methods start from it. Open shells are unrestricted, and so is a singlet where that was found to lower it. The main method is ωB97M-V, whose VV10 term is added after convergence, and B2GP-PLYP is a double hybrid. Each species has the spin that is lowest in ωB97M-V, unless all three other functionals put another lower. PBE0, and r²SCAN more so, tend to spread a hole or an extra electron too widely, which makes such ions too stable. An anion counts only if it holds its electron, in ωB97M-V and at its own structure, since the energy of one that doesn't depends on the basis.", "CCSD(T)": "On BHandHLYP's determinant of the same state, in x2c-QZVPPall with diffuse s to f functions (on H, x2c-TZVPPall with diffuse s and p). The empty orbitals are cut to the natural ones with fillings over about 10⁻⁴, and MP2 adds the rest. The valence is correlated, with the outer core of groups 1 to 12 and the filled d shell of groups 13 and 14. It isn't extrapolated to a complete basis.", "shared_terms": "Every method's value includes the same spin–orbit shift, from two-component X2C with Boettger's screening, in a split-valence basis, with 30% exact and 70% non-collinear Slater exchange, whose spin part is scaled where a transition metal's spin would otherwise change. In tests that scaling itself lowered a state by up to 0.14 eV (2% of an ionisation energy), and which states had it isn't recorded. The shift can also miss much of a degenerate level's lowering, which matters most in small radicals of heavy metals. Adiabatic values and thresholds are for 0 K, with the same unscaled zero-point energies. Vertical ones have none. An affinity is positive where the anion lies below the neutral.", "neutrals_whose_search_was_refined_in_PBE0-D3(BJ)_in_dft": ["OH"]}, "checks_against_measurements": ["On 24 measured vertical ionisation energies of transition metals' compounds (d⁰ and d¹⁰ halides and oxides, metallocenes and two carbonyls), ωB97M-V is off by a mean of 0.22 eV (2.3%), which passes the limit of 5% that was set beforehand, as do its trends. It had no case like this one, so this counts as unchecked.", "On 23 measured adiabatic ionisation energies of transition metals' compounds (small oxides, carbonyls, Cp compounds and three monofluorides), ωB97M-V is off by a mean of 0.22 eV (2.9%), which passes the limit of 5% that was set beforehand, as do its trends. It had no case like this one, so this counts as unchecked.", "On 36 measured adiabatic electron affinities of transition metals' compounds (mostly oxides and carbonyls, with only two halides), ωB97M-V is off by a mean of 0.20 eV (9.8%), which passes the limit of 12% that was set beforehand, as do its trends. It had no case like this one, so this counts as unchecked.", "On 14 measured vertical detachment energies (two thirds of them of metal halides' closed-shell anions), ωB97M-V is off by a mean of 0.13 eV (2.7%), but that is too few to judge. It gave no value for 1 more. Its mean signed error is -2.0%, and its largest is 0.22 eV. Its differences between related molecules are 17% off, and 5 of the 5 that are clearly not zero have the right sign. The other methods' mean errors are PBE0-D3(BJ) 11.1% on 14, r²SCAN-D4 15.0% on 14, B2GP-PLYP-D3(BJ) 5.4% on 14, CCSD(T) 1.2% on 14.", "On 16 measured thresholds of dissociative ionisation (of halomethanes, three hydrides and three carbonyls), ωB97M-V is off by a mean of 0.25 eV (2.1%), which passes the limit of 3% that was set beforehand, as do its trends. It had no case like this one, so this counts as unchecked.", "Vertical affinities and the other thresholds have no check of their own."], "check_of_the_search": "120 of these molecules, of up to 25 atoms, were drawn at random and calculated again from other starts, with twice the search. Of 63 main-group ones, 59 kept their ionisation energies and adiabatic affinity within 0.05 eV (about 0.5% of an ionisation energy), and in 1 a value changed by over 0.2 eV or only one search found the ion. Of 57 with a transition metal, 54 kept their ionisation energies and adiabatic affinity within 0.05 eV (about 0.5% of an ionisation energy), and in none a value changed by over 0.2 eV or only one search found the ion.", "check_in_a_second_code": "Psi4 1.11 repeated ωB97M-V's single points for 56 small molecules drawn at random, from its own first guess and with no search for the electronic state. Of 99 adiabatic ionisation energies and affinities, 88 agree within 0.02 eV (about 0.2% of an ionisation energy, or 1% of an affinity), and 9 differ by over 0.1 eV. In 8 of those Psi4's total energies are the higher, as they would be if it stopped in a higher state. The median difference is 0.3 meV. ", "doubts": ["Some of these results are doubtful; see the notes after them."], "ionisation": {"vertical_ionisation_energy": {"eV": {"ωB97M-V": 8.19, "PBE0-D3(BJ)": 8.07, "r²SCAN-D4": 7.86, "B2GP-PLYP-D3(BJ)": 8.06, "CCSD(T)": 8.15}, "agreement": "They agree on its sign, and span 0.33 eV (4% of ωB97M-V's).", "of_which_eV": {"spin–orbit": -0.02}}, "adiabatic_ionisation_energy": {"eV": {"ωB97M-V": 7.89, "PBE0-D3(BJ)": 7.78, "r²SCAN-D4": 7.64, "B2GP-PLYP-D3(BJ)": 7.83, "CCSD(T)": 7.95}, "agreement": "They agree on its sign, and span 0.31 eV (4% of ωB97M-V's).", "of_which_eV": {"zero-point": -0.03, "spin–orbit": 0.04}}, "the_ion's_relaxation_from_the_neutral's_structure_in_ωB97M-V_eV": -0.33, "the_orbital_that_is_emptied_in_ωB97M-V": {"percent_on": {"Os 5d": 87, "O 2p": 8}, "rms_radius_Å": 1.2, "without_that_electron_it_is_a": "triplet"}}, "attachment": {"vertical_electron_affinity": {"eV": {"ωB97M-V": 0.93, "PBE0-D3(BJ)": 0.93, "r²SCAN-D4": 0.82, "B2GP-PLYP-D3(BJ)": 1.09, "CCSD(T)": 1.13}, "agreement": "They agree on its sign, and span 0.31 eV (33% of ωB97M-V's).", "of_which_eV": {"spin–orbit": -0.06}}, "adiabatic_electron_affinity": {"eV": {"ωB97M-V": 1.13, "PBE0-D3(BJ)": 1.1, "r²SCAN-D4": 1.01, "B2GP-PLYP-D3(BJ)": 1.28, "CCSD(T)": 1.35}, "agreement": "They agree on its sign, and span 0.34 eV (30% of ωB97M-V's).", "of_which_eV": {"zero-point": 0.0, "spin–orbit": -0.04}}, "anion's_vertical_detachment_energy": {"eV": {"ωB97M-V": 1.28, "PBE0-D3(BJ)": 1.25, "r²SCAN-D4": 1.11, "B2GP-PLYP-D3(BJ)": 1.39, "CCSD(T)": 1.43}, "agreement": "They agree on its sign, and span 0.32 eV (25% of ωB97M-V's).", "of_which_eV": {"spin–orbit": -0.13}}, "the_ion's_relaxation_from_the_neutral's_structure_in_ωB97M-V_eV": -0.18, "the_extra_electron's_orbital_in_the_relaxed_anion_in_ωB97M-V": {"percent_on": {"Os 5d": 91, "O 2p": 5}, "rms_radius_Å": 1.2, "without_that_electron_it_is_a": "doublet"}}, "breaking": {"a_threshold_is": "The least energy that an electron has to bring, for two parts at rest in their lowest forms. An ion can appear later than that, since no barrier or rate of breaking is calculated, and attachment happens only at the molecule's resonances, which aren't calculated either. A negative threshold means that the step gives out energy. To break a bond into neutrals or an ion pair, an electron usually has to excite the molecule first, which can take several eV more than the energy given. Only the breaks that are listed were calculated, and another, such as one within a ligand or the loss of H2 or HX, may need less.", "breaks": [{"parts": [{"species": "Os(OH)2", "name": "dihydroxoosmium", "spins": {"Os(OH)2": "triplet", "Os(OH)2⁺": "doublet", "Os(OH)2⁻": "quartet"}, "in_ωB97M-V_eV": {"adiabatic ionisation energy": 8.11, "adiabatic electron affinity": 1.46}}, {"species": "OH", "name": "hydroxyl radical", "spins": {"OH": "doublet", "OH⁺": "triplet", "OH⁻": "singlet"}, "in_ωB97M-V_eV": {"adiabatic ionisation energy": 12.98, "adiabatic electron affinity": 1.7}}], "thresholds": [{"bond dissociation energy at 0 K": "Os(OH)3 → Os(OH)2 + OH", "eV": {"ωB97M-V": 3.4, "PBE0-D3(BJ)": 3.49, "r²SCAN-D4": 3.59, "B2GP-PLYP-D3(BJ)": 3.5, "CCSD(T)": 3.45}, "agreement": "They agree on its sign, and span 0.19 eV (6% of ωB97M-V's).", "of_which_eV": {"zero-point": -0.2, "spin–orbit": -0.32}}, {"dissociative ionisation": "e⁻ + Os(OH)3 → Os(OH)2⁺ + OH + 2 e⁻", "eV": {"ωB97M-V": 11.51, "PBE0-D3(BJ)": 11.6, "r²SCAN-D4": 11.62, "B2GP-PLYP-D3(BJ)": 11.46, "CCSD(T)": 11.51}, "agreement": "They agree on its sign, and span 0.16 eV (1% of ωB97M-V's).", "of_which_eV": {"zero-point": -0.16, "spin–orbit": -0.45}, "dissociation_energy_of_Os(OH)3⁺_into_these_in_ωB97M-V_eV": 3.62}, {"dissociative ionisation": "e⁻ + Os(OH)3 → Os(OH)2 + OH⁺ + 2 e⁻", "eV": {"ωB97M-V": 16.38, "PBE0-D3(BJ)": 16.44, "r²SCAN-D4": 16.59, "B2GP-PLYP-D3(BJ)": 16.43, "CCSD(T)": 16.37}, "agreement": "They agree on its sign, and span 0.22 eV (1% of ωB97M-V's).", "of_which_eV": {"zero-point": -0.24, "spin–orbit": -0.32}, "dissociation_energy_of_Os(OH)3⁺_into_these_in_ωB97M-V_eV": 8.49}, {"dissociative attachment": "e⁻ + Os(OH)3 → Os(OH)2⁻ + OH", "eV": {"ωB97M-V": 1.94, "PBE0-D3(BJ)": 2.05, "r²SCAN-D4": 2.21, "B2GP-PLYP-D3(BJ)": 1.98, "CCSD(T)": 1.85}, "agreement": "They agree on its sign, and span 0.36 eV (19% of ωB97M-V's).", "of_which_eV": {"zero-point": -0.24, "spin–orbit": 0.0}, "dissociation_energy_of_Os(OH)3⁻_into_these_in_ωB97M-V_eV": 3.07}, {"dissociative attachment": "e⁻ + Os(OH)3 → Os(OH)2 + OH⁻", "eV": {"ωB97M-V": 1.7, "PBE0-D3(BJ)": 1.91, "r²SCAN-D4": 1.98, "B2GP-PLYP-D3(BJ)": 1.76, "CCSD(T)": 1.67}, "agreement": "They agree on its sign, and span 0.31 eV (18% of ωB97M-V's).", "of_which_eV": {"zero-point": -0.19, "spin–orbit": -0.32}, "dissociation_energy_of_Os(OH)3⁻_into_these_in_ωB97M-V_eV": 2.82}, {"ion pair": "e⁻ + Os(OH)3 → Os(OH)2⁺ + OH⁻ + e⁻", "eV": {"ωB97M-V": 9.8, "PBE0-D3(BJ)": 10.02, "r²SCAN-D4": 10.0, "B2GP-PLYP-D3(BJ)": 9.72, "CCSD(T)": 9.73}, "agreement": "They agree on its sign, and span 0.30 eV (3% of ωB97M-V's).", "of_which_eV": {"zero-point": -0.16, "spin–orbit": -0.45}}]}], "notes": ["In ωB97M-V the lowest dissociative ionisation here is e⁻ + Os(OH)3 → Os(OH)2⁺ + OH + 2 e⁻, at 11.51 eV. It's the lowest in the other methods too.", "In ωB97M-V the lowest dissociative attachment here is e⁻ + Os(OH)3 → Os(OH)2 + OH⁻, at 1.70 eV. It's the lowest in the other methods too."]}, "structures": [{"species": "Os(OH)3", "spin": "doublet", "⟨S²⟩_in_ωB97M-V": 0.75, "spins_relaxed": ["doublet", "quartet", "sextet"], "electronic_energies_of_other_low_spins_over_this_one_eV": {"quartet": {"ωB97M-V": 0.43, "PBE0-D3(BJ)": 0.42, "r²SCAN-D4": 0.38, "B2GP-PLYP-D3(BJ)": 0.48}}, "starts_relaxed": {"by the learned potential": 54, "by DFT": 17}, "in_ωB97X-D3(BJ)": {"parts": [{"part": "Os", "count": 1, "Hirshfeld_charge_e": 0.34, "Hirshfeld_spin": 0.89}, {"part": "OH", "count": 2, "distances_Å": {"Os–O": 1.854}, "Hirshfeld_charge_e": -0.12, "Hirshfeld_spin": 0.02}, {"part": "OH", "count": 1, "distances_Å": {"Os–O": 1.837}, "Hirshfeld_charge_e": -0.1, "Hirshfeld_spin": 0.08}], "angles_degrees": {"O–Os–O": [114, 123, 124]}, "zero_point_energy_eV": 1.133, "harmonic_wavenumbers_cm⁻¹": "60 190 207 445 563 642 676 731 745 776 902 933 3788 3792 3831", "atoms_Å": "Os 0.000 0.000 0.000; O 0.948 1.404 -0.753; H 1.530 1.131 -1.474; O 0.630 -1.023 1.391; H 0.423 -0.715 2.281; O -1.680 -0.247 -0.746; H -1.686 -0.901 -1.458"}}, {"species": "Os(OH)3⁺", "spin": "triplet", "⟨S²⟩_in_ωB97M-V": 2.01, "spins_relaxed": ["singlet", "triplet", "quintet"], "electronic_energies_of_other_low_spins_over_this_one_eV": {"singlet": {"ωB97M-V": 0.37, "PBE0-D3(BJ)": 0.36, "r²SCAN-D4": 0.31, "B2GP-PLYP-D3(BJ)": 0.39, "note": "This is a mixture of spins (⟨S²⟩ is 1.00 in ωB97M-V), so the pure singlet's gap may differ much. It's probably about twice as large."}}, "starts_relaxed": {"by the learned potential": 84, "by DFT": 15}, "in_ωB97X-D3(BJ)": {"parts": [{"part": "Os", "count": 1, "Hirshfeld_charge_e": 0.79, "Hirshfeld_spin": 1.61}, {"part": "OH", "count": 3, "distances_Å": {"Os–O": 1.792}, "Hirshfeld_charge_e": 0.07, "Hirshfeld_spin": 0.13}], "angles_degrees": {"O–Os–O": [119, 122]}, "zero_point_energy_eV": 1.107, "harmonic_wavenumbers_cm⁻¹": "182 198 203 427 463 472 706 720 757 831 837 847 3730 3733 3747", "atoms_Å": "Os 0.000 0.000 0.000; O 1.066 1.254 -0.708; H 1.750 1.132 -1.388; O 0.612 -0.988 1.368; H 0.503 -0.782 2.312; O -1.622 -0.362 -0.669; H -1.849 -1.035 -1.334"}}, {"species": "Os(OH)3⁻", "spin": "singlet", "spins_relaxed": ["singlet", "triplet", "quintet"], "electronic_energies_of_other_low_spins_over_this_one_eV": {"triplet": {"ωB97M-V": 0.1, "PBE0-D3(BJ)": 0.18, "r²SCAN-D4": 0.1, "B2GP-PLYP-D3(BJ)": 0.28}, "quintet": {"ωB97M-V": 0.31, "PBE0-D3(BJ)": 0.39, "r²SCAN-D4": 0.3, "B2GP-PLYP-D3(BJ)": 0.56}}, "starts_relaxed": {"by the learned potential": 84, "by DFT": 19}, "in_ωB97X-D3(BJ)": {"parts": [{"part": "Os", "count": 1, "Hirshfeld_charge_e": -0.14}, {"part": "OH", "count": 3, "distances_Å": {"Os–O": 1.896}, "Hirshfeld_charge_e": -0.29}], "angles_degrees": {"O–Os–O": [120]}, "zero_point_energy_eV": 1.133, "harmonic_wavenumbers_cm⁻¹": "176 176 195 573 641 642 661 663 685 907 908 909 3711 3712 3715", "atoms_Å": "Os 0.000 0.000 0.000; O 1.203 1.331 -0.613; H 1.602 0.984 -1.424; O 0.597 -1.338 1.203; H 0.908 -2.077 0.659; O -1.811 0.037 -0.558; H -1.858 -0.491 -1.369"}}], "notes_on_the_results": {"doubts": ["The spin–orbit shift, which is only rough for a transition metal's ions, is 0.45 eV for e⁻ + Os(OH)3 → Os(OH)2⁺ + OH + 2 e⁻ (and over 0.3 eV for 4 more thresholds).", "The triplet of Os(OH)3⁻ lies too close to its singlet to be sure of its spin.", "The quintet of Os(OH)2 lies too close to its triplet to be sure of its spin.", "The methods disagree on the spin of Os(OH)2⁺: the quartet is lower in PBE0-D3(BJ), by up to 0.02 eV. The relaxed Os(OH)2⁺ is taken as the doublet in every method."]}, "run_times": ["search over shapes, conformers and spins, with the learned potential OrbMol-v2, 2 runs (5 to 7 atoms): 31 to 43 s each on 4 vCPUs (AMD EPYC).", "ωB97X-D3(BJ) relaxations of a neutral species, with its vibrations, and its single points in four functionals and with spin–orbit coupling, and its ions at that structure, its Hartree–Fock orbitals and its dipole in small fields, in PySCF, 3 runs (2 to 7 atoms): 21 to 2,529 s each on 4 vCPUs (AMD EPYC).", "CCSD(T) in a quadruple-zeta basis, in PySCF, 6 runs (7 atoms): 222 to 956 s each on 16 vCPUs (AMD EPYC).", "search over the ions' shapes, conformers and spins, with the learned potential OrbMol-v2, 2 runs (5 to 7 atoms): 43 to 60 s each on 4 vCPUs (AMD EPYC).", "ωB97X-D3(BJ) relaxations of a cation, with its vibrations, and its single points in four functionals and with spin–orbit coupling, in PySCF, 3 runs (2 to 7 atoms): 16 to 1,125 s each on 4 vCPUs (AMD EPYC).", "ωB97X-D3(BJ) relaxations of an anion, with its vibrations, and its single points in four functionals and with spin–orbit coupling, in PySCF, 3 runs (2 to 7 atoms): 16 to 1,564 s each on 4 vCPUs (AMD EPYC).", "CCSD(T) in a quadruple-zeta basis, in PySCF, 6 runs (5 atoms): 212 to 535 s each on 8 vCPUs (AMD EPYC).", "CCSD(T) in a quadruple-zeta basis, in PySCF, 3 runs (2 atoms): 8 s each on 4 vCPUs (AMD EPYC)."]}